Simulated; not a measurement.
{"formula": "Cs2TlIrCl6", "space_group": "Fm-3m", "property": "spin–orbit splittings at the band edges", "method": {"name": "r²SCAN with spin–orbit coupling", "program": "dft", "known_error": "In our tests on 11 semiconductors with no atom heavier than tellurium, r²SCAN's split-off energies were typically 5% under the measured ones (in Carrier and Wei, arXiv:cond-mat/0403409), while its gaps are usually too narrow, and its spin splittings have had only one test against measurement (Sakano et al., arXiv:1205.3005)."}, "notes": ["The bands, and so the gap, were made self-consistent with spin–orbit coupling, with no atom moved.", "The crystal has an inversion, which with time reversal keeps every level twofold, so no band's spins are split.", "The remaining notes are on the crystal's structure and ground state.", "In our tests on compounds of Rh, Ir, Pd, Pt or Au with oxygen or a halogen, the gap in r²SCAN+rVV10 was typically 30 to 50% narrower than HSE06's, which may itself be too wide.", "With spin–orbit coupling a gap in r²SCAN+rVV10 is usually too narrow, so it needn't be nearer the real one than the gap without."], "structure": {"cell": {"a": 10.602}, "sites": [["Cs", "8c", 0.25, 0.25, 0.25], ["Tl", "4a", 0, 0, 0], ["Ir", "4b", 0.5, 0.5, 0.5], ["Cl", "24e", 0.278, 0, 0]], "relaxed_in": "r²SCAN+rVV10", "starting_structure": "a calculated one from the Open Quantum Materials Database"}, "values": {"r²SCAN_gap_without_the_coupling_eV": 2.08, "r²SCAN_gap_with_the_coupling_eV": 1.72, "valence_top_at": "X", "conduction_bottom_at": "L", "valence_spin_splitting_meV": 0, "valence_spin_splitting_coefficient_α_eV_Å": 0, "conduction_spin_splitting_meV": 0, "conduction_spin_splitting_coefficient_α_eV_Å": 0}, "ground_state": {"method": "r²SCAN+rVV10", "program": "dft", "energy_above_hull_meV_per_atom": 0, "magnetic_order": "none"}, "notes_on_the_results": {"notes": ["Without the coupling, the valence edge at X has three levels within 334 meV. With it, the second pair of levels there lies 501 meV lower than the first, and the third 786 meV lower. The closest fit to one threefold level has a split-off energy of 592 meV, with the reverse of the coupling's sign in p orbitals. That doesn't count as a value, since levels so far apart may be unrelated, and fit by chance.", "Without the coupling, the conduction edge isn't a threefold level that lies clear of the other bands, so it gets no split-off energy."]}, "run_times": {"this_property": ["r²SCAN single point, 2 runs (10 atoms): 5 s (3×3×3 k-mesh) and 7 s (5×5×5 k-mesh) on 4 vCPUs.", "r²SCAN single point with band energies, 3 runs (10 atoms, 3×3×3 k-mesh): from 6 s (bands at 11 k-points) to 15 s (bands at 15 k-points) on 4 vCPUs (Intel Xeon), summing to 30 s.", "r²SCAN+SOC single point with band energies (10 atoms, 3×3×3 k-mesh, with a search for the band edges over many further k-points): 6 s on 16 vCPUs (Intel Xeon).", "Together these used 4.4 vCPU-minutes."]}}